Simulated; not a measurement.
{"formula": "TiNi4Pt", "space_group": "P6/mmm", "property": "optical response and colour of a metal", "method": {"name": "r²SCAN", "program": "dft", "known_error": "In our tests on 21 metals, its reflectance near 633 nm missed the measured one by 4 percentage points in the median, but by 19 to 28 in copper, TiN and AuAl₂, and in an earlier test by 38 in VN."}, "notes": ["The spectrum is that of independent particles, without local fields or spin–orbit coupling. The free electrons' damping isn't calculated, but taken as 0.1 eV. The transitions between bands are smeared by 0.1 eV, and their lifetimes, which would smooth peaks and dips, are left out.", "A reflectance is a flat surface's at normal incidence, and the colour is that of its mirror reflection in daylight. They and ε are means over polarisations. The film is free-standing and has that mean ε, and the sunlight is AM1.5G. The sphere is far smaller than the wavelength, and a value for a range is a mean over photon energy.", "These are the figures of the magnetic order that is given, and can change much with that order. The plasma energy and colour can be far off if the moments are false.", "The lowest plasmon is taken as the first energy at which ε₁ rises through zero with an ε₂ under 2, or under 5 if that zero is sharp. The strongest peak of energy loss can lie far higher. Over 8 eV ε₁ often grazes zero, so the plasmon can be many eV wide, and another zero could have counted. Its energy hasn't been tested against measurement."], "caution": "The crystal's structure or ground state is in some doubt; see the notes after the results.", "values": {"unscreened_plasma_energy_of_free_electrons_eV": 2.59, "least_unscreened_plasma_energy_over_polarisations_eV": 2.26, "polarisation_of_plasmon_and_onset": "along c", "lowest_plasmon_eV": 12.78, "interband_onset_eV": null, "reflectance_percent": {"450 nm": 62, "550 nm": 65, "633 nm": 66, "650 nm": 65}, "permittivity_at_633_nm": {"ε1": 1.6, "ε2": 41}, "interband_ε2": {"0.5 eV": 58, "0.75 eV": 71, "1 eV": 55, "1.25 eV": 53, "1.5 eV": 37, "2 eV": 40, "3 eV": 21, "5 eV": 11}, "colour_CIELAB": {"L*": 85, "a*": -1, "b*": 2, "C*": 2}, "sunlight_absorbed_by_an_opaque_piece_percent": 35, "daylight_through_a_10_nm_film_percent": 11, "width_of_hyperbolic_range_eV": 0.0, "absorption_of_a_small_sphere_in_water_um2_per_um3": {"400 to 700 nm": 9.2, "700 to 1350 nm": 2.9}, "mean_interband_ε2_from_800_to_2500_nm": 56}, "structure": {"cell": {"a": 4.055, "c": 5.085}, "sites": [["Ti", "1a", 0, 0, 0], ["Ni", "4h", "1/3", "2/3", 0.2529], ["Pt", "1b", 0, 0, 0.5]], "relaxed_in": "r²SCAN", "starting_structure": "a calculated one from the Alexandria database"}, "ground_state": {"method": "r²SCAN", "program": "dft", "energy_above_hull_meV_per_atom": 100, "magnetic_order": "antiferromagnetic", "kind_of_order_is_decided_in_this_method": false}, "notes_on_the_results": {"notes": ["The free electrons' plasma energy is 2.59 eV (2.3 across c and 3.1 along c). The plasmon is given for light polarised along c, where the crystal conducts best. That polarisation's ε₁ first rises through zero at 0.47 eV, but with an ε₂ of 33 that is too damped to count as a plasmon. The lowest zero that is sharp, or has little loss, is the plasmon at 12.78 eV.", "Up to 8 eV, the mean ε₂ of the transitions between bands has local peaks of 76 at 0.7 eV and 11 at 5.0 eV. For light polarised along c, the ε₂ of the transitions between bands is already over 1 at 0.3 eV, the lowest energy that is looked at, so no onset is given. A clear window, in which it stays under 1 just above the plasmon, is looked for only where the plasmon lies under 5 eV.", "At 633 nm, by axis, ε is −9.5 + 39i across c and 24 + 47i along c. Depending on the polarisation, it reflects 68% across c and 62% along c, a contrast of 6 points.", "Between 0.5 and 5 eV, a small sphere of it in water absorbs with its most prominent peak at 4.63 eV, where its cross-section for each volume is 67 μm² per μm³ and ε is −2.5 + 6.4i for the polarisation that absorbs most. The sphere's plasmon needs ε₁ near −3.5 and a small ε₂.", "From 7.57 eV to 8 eV, the highest that is looked at, ε₁ is negative for one polarisation and positive for another, and that is the widest of several such stretches. But to count as hyperbolic it has to be larger in size than ε₂ in both, and no such range is 0.05 eV wide. Within that stretch it comes nearest at 7.92 eV, where ε is 1.2 + 3.7i across c and −1.1 + 2.7i along c.", "The remaining notes are on the crystal's structure and ground state.", "The magnetic order is undecided, since the lowest states are too close to rank with confidence. DFT often gives a metal weak moments that the real one lacks, so this one's may not be real."]}, "run_times": {"this_property": ["r²SCAN single point with independent-particle optics (6 atoms, 1,440 k-points, 106 bands, k·p interpolation between the k-points, spin-polarised): 4.7 min on 4 vCPUs (Intel Xeon)."]}}